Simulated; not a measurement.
{"formula": "KHF2", "space_group": "I4/mcm", "property": "the optical frequencies, with the atoms that move in each", "method": {"name": "lattice dynamics at Γ, starting from the crystal as relaxed in optB88-vdW", "program": "VASP 6.6.1", "run_in": "optB88-vdW", "as_run": ["VASP calculated the vibrations at Γ from displacements in optB88-vdW, for the relaxed crystal."], "in_general": "The harmonic frequencies at the zone centre of the primitive cell are calculated in the ground state's own method and magnetic order, for a metal or an insulator. They leave out the longitudinal shift, anharmonicity and the rest of the zone, so they can't show that a crystal is stable. Against 15 or more crystals' measurements, r²SCAN's and HSE06's highest frequency was typically 2 or 3% off, more if soft. Our DFT code gives the force constants, or VASP the forces on displaced atoms, from which our own scripts take them. The scripts impose the crystal's symmetry and the acoustic sum rule, and find the modes."}, "notes": ["VASP calculated the vibrations at Γ from displacements in optB88-vdW, for the relaxed crystal."], "values": {"lowest_optical_vibration_at_Γ_in_cm⁻¹": 99, "highest_vibration_at_Γ_without_the_longitudinal_shift_in_cm⁻¹": 1422}, "structure": {"cell": {"a": 5.637, "c": 6.712}, "sites": [["K", "4a", 0, 0, 0.25], ["H", "4d", 0, 0.5, 0], ["F", "8h", 0.1444, 0.6444, 0]], "relaxed_in": "optB88-vdW", "starting_structure": "a measured one from the Crystallography Open Database"}, "notes_on_the_results": {"notes": ["Optical vibrations at Γ in cm⁻¹, each with the element that has the largest share of its kinetic energy: 99 (×2, 56% K), 125 (97% F), 140 (×2, 67% F), 149 (62% K), 157 (100% F), 160 (×2, 56% F), 168 (50% K), 195 (×2, 80% F), 216 (62% F), 616 (100% F), 625 (100% F), 1186 (×2, 98% H), 1188 (98% H), 1241 (97% H), 1422 (×2, 98% H). In a polar crystal these are the transverse frequencies.", "Each element's frequency in cm⁻¹, if one of its atoms moved in every primitive cell, all in step, with the other atoms held, as a root mean square over sites and directions: K 134, H 1264 and F 318. The root mean square of all the frequencies at Γ, with the three acoustic ones as zero, is 674 cm⁻¹."]}, "run_times": {"this_calculation": ["VASP, optB88-vdW forces in one displaced cell for Γ phonons, 7 runs (8 atoms, 5×5×5 k-mesh): 40 to 81 s each on 16 vCPUs, summing to 6.6 min."]}}